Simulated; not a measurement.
{"formula": "In4AsP3", "space_group": "P-43m", "property": "surface energy and band edges", "of": {"face": "(1 1 1)", "terminations": ["4 In, with AsP3 at 0.86 Å beneath it as cut", "AsP3, with 4 In at 0.86 Å beneath it as cut"]}, "method": {"name": "r²SCAN+rVV10 on a slab", "program": "dft"}, "notes": ["The cut breaks 4.9 In–P (2.56 Å) and 1.6 In–As (2.61 Å) bonds per nm², for the two new faces together.", "The slab's two sides differ, so its energy and stress are their means, and any pair of numbers is in the order of the terminations.", "The slab is bare and stoichiometric. A learned potential (PET-OMat) chose its cut."], "caution": "Some of these results are doubtful; see the notes after them.", "values": {"mean_surface_energy_J_per_m2": null, "ionisation_energy_eV": null, "electron_affinity_eV": null}, "structure": {"cell": {"a": 5.934}, "sites": [["In", "4e", 0.2539, 0.2539, 0.2539], ["As", "1a", 0, 0, 0], ["P", "3c", 0, 0.5, 0.5]], "relaxed_in": "r²SCAN+rVV10", "starting_structure": "an ordered model of a disordered alloy, made by putting other elements into a structure from the Materials Project or the Crystallography Open Database and relaxing it with the learned potential PET-OMat", "slab": {"atoms": 40, "thickness_A": 17.1, "surface_cell": {"a": 8.39, "b": 8.39, "gamma": 60.0}}}, "ground_state": {"method": "r²SCAN+rVV10", "program": "dft", "energy_above_hull_meV_per_atom": 4, "magnetic_order": "none"}, "notes_on_the_results": {"notes": ["As cut, the slab seems to have an electric field inside, from a polar cut or from charge that passes between its sides, and it wasn't relaxed. Another termination of this face needn't have one. Such a field tilts a slab's levels, and makes its energy depend on its thickness. So its figures are unreliable, and none is given as a value.", "The remaining notes are on the crystal's structure and ground state.", "At its size, the gap in r²SCAN+rVV10 is typically 20 to 40% too narrow, by our tests, and can be under half the real one."], "on_the_method": {"known_error": "None applies, since it gives no value."}}, "run_times": {"this_property": ["The learned potential PET-OMat, first guess at the structure, which DFT may not use (8 atoms): 8 s on 4 vCPUs (AMD EPYC).", "The learned potential PET-OMat, screening and relaxations of candidate slabs, 4 runs (at most 128 atoms): from 24 s (1 face) to 2.8 min (9 faces) on 16 vCPUs, summing to 5.1 min.", "r²SCAN+rVV10 single point, 15 runs (cell with vacuum): from 19 s (40 atoms, 16 k-points) to 5.5 min (64 atoms, 42 k-points) on 16 vCPUs (AMD EPYC), summing to 18 min.", "r²SCAN+rVV10 single point, 7 runs: from 15 s (8 atoms, 180 k-points) to 89 s (8 atoms, 1,134 k-points) on 4 vCPUs (AMD EPYC), summing to 4.4 min.", "r²SCAN+rVV10 relaxation in a fixed cell, 6 runs (cell with vacuum): from 24 s (24 atoms, 12 k-points, 5 steps) to 2.6 min (48 atoms, 8 k-points, 15 steps) on 16 vCPUs (AMD EPYC), summing to 9.4 min.", "r²SCAN+rVV10 single point with band energies, 3 runs (cell with vacuum): from 73 s (40 atoms, 20 k-points, bands at 22 k-points) to 1.9 min (64 atoms, 15 k-points, bands at 18 k-points) on 16 vCPUs (AMD EPYC), summing to 4.8 min.", "r²SCAN+rVV10 single point with band energies (8 atoms, 5×5×5 k-mesh, bands at 1 k-point): 8 s on 4 vCPUs (AMD EPYC).", "HSE06 single point (8 atoms, 5×5×5 k-mesh): 11 s on 16 vCPUs (AMD EPYC).", "HSE06 single point, 3 runs (6 k-points, cell with vacuum): from 4.1 min (24 atoms) to 26 min (48 atoms) on 16 vCPUs (AMD EPYC), summing to 54 min.", "Together these used 25 vCPU-hours.", "These runs were for 6 cuts of its faces together."]}}